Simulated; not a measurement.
{"formula": "RuTe2", "space_group": "Pnnm", "property": "point defect", "of": {"defect": "O on Te's site"}, "method": {"name": "r²SCAN supercell at one k-point, searched from several starting structures in PBEsol, corrected for its size, and set against HSE06's band edges", "program": "VASP 6.6.1, with our DFT code for the band edges and the permittivity, and pydefect 0.10.1 for the correction", "known_error": "This sort of defect wasn't checked systematically, but donors' levels deeper than 0.1 eV were 0.4 eV from measured ones on average, and anion vacancies' 0.6 eV; formation energies were 0.5 eV off for Schottky and Frenkel pairs, nearly all in halides, and a like calculation of neutral oxygen vacancies was 0.8 eV off."}, "notes": ["Charges from +2 to −4 were calculated, in a supercell of 48 atoms whose images lie 10.7 Å apart. There, at one mean-value k-point, away from Γ, VASP relaxed 26 defect structures with PBEsol, and then, with r²SCAN, the best at each charge that the defect held. A relaxation stops, often at its first step in the second functional, once it is predicted to gain under 4 meV more in the first or 8 meV in the second, and that gain is counted. One that runs out of steps may have up to 50 meV left. The size correction (after Kumagai and Oba) uses a static permittivity of 19 to 28 by axis.", "O₂ is taken as no richer than at 1000 K and 1 bar, and all else is at 0 K."], "caution": "Some of these results are doubtful; see the notes after them.", "values": {"host_band_gap_eV": 1.08, "stable_charges": [0, -2], "further_charges_may_be_stable": true, "transition_levels": [{"charges": "0/-2", "above_valence_band_eV": 0.97, "below_conduction_band_eV": 0.11}], "formation_energy_with_fermi_level_at_valence_band_top_eV": {"+2": 3.56, "0": 2.82, "-1": 3.81, "-2": 4.76, "-3": 6.19}, "formation_energy_with_fermi_level_in_mid_gap_eV": 2.82, "growth_for_these_energies": {"favours_the_defect": "most", "chemical_potentials_from_elements_at_0_K_eV": {"O": -1.46, "Te": -0.26}, "in_equilibrium_with": ["solid RuO₂ from the Materials Project"]}}, "structure": {"cell": {"a": 5.334, "b": 6.441, "c": 4.039}, "sites": [["Ru", "2a", 0, 0, 0], ["Te", "4g", 0.2196, 0.3671, 0]], "relaxed_in": "r²SCAN", "starting_structure": "a measured one from the Crystallography Open Database"}, "ground_state": {"method": "r²SCAN", "program": "our DFT code", "energy_above_hull_meV_per_atom": 0, "magnetic_order": "none"}, "notes_on_the_results": {"notes": ["Aligned by the mean electrostatic potential, HSE06's valence-band top lies 0.29 eV below r²SCAN's, and its conduction-band bottom 0.26 eV above r²SCAN's, whose gap is 0.53 eV with the supercell's settings. These values leave out spin–orbit coupling, which narrows the ground state's gap by 0.06 eV. Unless it is said below, a deep level stays put while those edges move, so its depth changes by that edge's shift.", "The level (0/−2) takes more than one electron at once, but there the charge −1 lies 0.03 eV higher, so near that a negative U isn't shown. No positive state was found to be stable in the gap (though the crossing (+2/0) lies only 0.37 eV inside the valence band).", "At a charge of 0, it has 1 Te at 2.02 Å and 1 Ru at 2.34 Å, where Te had 3 Ru at 2.65 Å and 1 Te at 2.90 Å (of which 2 Ru are now 3.15 Å away), and lies 0.7 Å off the site. At a charge of −2, it has 2 Ru at 2.19 Å and 1 Te at 2.99 Å, where Te had 3 Ru at 2.65 Å and 1 Te at 2.90 Å (of which 1 Ru is now 3.21 Å away), and lies 0.6 Å off the site.", "That near the conduction-band bottom, and at so high a charge, (0/−2) may not lie in the gap at all, given the error of the correction for the cell's size.", "These numbers aren't settled, and are only for information. With the Fermi level at the valence-band top, the formation energy came out at 7.88 eV at a charge of −4.", "At a charge of +2 and −3, where it isn't stable, the last carriers may be the band's own, which only so small a cell holds near the defect. The level (0/−2) lies inside r²SCAN's own conduction band, and would leave the gap if it moved with that edge to HSE06's. An electron that might trap itself beside it wasn't sought. Only the nearest neighbours are listed, so longer bonds may be left out.", "The remaining notes are on the crystal's structure and ground state.", "Without spin–orbit coupling, a narrow gap in r²SCAN of a compound of Sb, Te, Hg or Tl can be too wide as well as too narrow."]}, "run_times": {"this_property": ["Our DFT code, r²SCAN single point (6 atoms, 72 k-points): 5 s on 4 vCPUs (Intel Xeon 6975P-C).", "Our DFT code, HSE06 single point with band energies (6 atoms, 128 k-points, bands at 5 k-points): 91 s on 16 vCPUs (AMD EPYC).", "Our DFT code, r²SCAN single point with band energies (6 atoms, 180 k-points, bands at 4 k-points): 10 s on 4 vCPUs (Intel Xeon Platinum 8488C).", "Our DFT code, r²SCAN DFPT Γ-point phonons, permittivity and Born charges with their ground state (6 atoms, 160 k-points, further k-points of its own for the field's response): 82 s on 4 vCPUs (AMD EPYC 9R45).", "pydefect, finite-size charge corrections, 29 runs: 2 to 3 s each on 4 vCPUs (AMD EPYC), summing to 86 s.", "Its runs, timed or not, include those on the perfect crystal, and any on an element, but not those behind its hull of competing phases."]}}